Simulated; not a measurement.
{"formula": "TlNpF5", "space_group": "Immm", "property": "relaxed structure and formation energy", "method": {"name": "r²SCAN", "program": "dft", "known_error": "On compounds of Pa to Cm in our tests, with or without rVV10, it missed over 50 measured formation enthalpies by 0.07 to 0.08 eV per atom and 147 volumes by 2.2% on average."}, "notes": ["A learned potential took the relaxation's first steps, and DFT finished it. No distortion of lower symmetry was looked for, except any that an order of spins or orbitals brings, so the crystal may be unstable against one.", "The values with spin–orbit coupling rest on a further run, with no atom moved and the spins started along c. All the others leave it out. With Pa to Cm we haven't tested the coupling's effect on the formation energy against measurement, and it can differ much between functionals and between programs.", "The hull is built from a list of measured and predicted phases of these elements, in the same method. Most of those were relaxed by a learned potential and then loosely by DFT, which in a few left the potential's cell as it was.", "In our tests the cohesive energies of Th to Cm missed by up to 1 eV per atom.", "Without spin–orbit coupling, which lowers free atoms of Tl, Pb, Bi and Po, the cohesive energy is too high.", "A label such as F1 counts that element's sites, in the structure's order.", "The formation energy is relative to hcp Tl, α-Np and F₂ molecules.", "A partly filled 5f shell has several states in r²SCAN, and a calculation can end in one that is up to 0.1 eV per atom above the lowest, with another gap and another ranking of the magnetic orders.", "The moments on neptunium are the spins alone, without the orbital moment, which opposes the spin and is usually as large or larger. The real moments on neptunium, and their order, may be quite different, or they may vanish.", "Neptunium has no stable isotope, so this crystal is radioactive.", "Its gap is called direct or indirect in the zone of the magnetic cell, which is twice as large as the crystal's primitive cell and folds its bands. r²SCAN puts the filled 5f levels of neptunium too high and the empty ones too low, so the real gap may be much wider than r²SCAN's, as it was by 1.5 to 2 eV in our tests of three dioxides.", "With spin–orbit coupling a gap in r²SCAN is usually too narrow, so it needn't be nearer the real one than the gap without.", "r²SCAN can choose the wrong magnetic order, or give one to a crystal that really has none."], "caution": "Some of these results are doubtful; see the notes after them.", "values": {"formation_energy_eV_per_atom": -3.356, "energy_above_hull_meV_per_atom": 102, "cohesive_energy_eV_per_atom": 4.9, "band_gap_eV": 1.78, "gap_is_direct": true, "least_direct_gap_eV": 1.78, "density_g_per_cm3": 5.24, "volume_Å3_per_atom": 24.3, "magnetic_order": "antiferromagnetic", "kind_of_order_is_decided_in_this_method": false, "net_moment_μB_per_formula_unit": 0.0, "formation_energy_with_spin_orbit_eV_per_atom": -3.325, "band_gap_with_spin_orbit_eV": 1.61, "dimensions_of_bonding": 3, "is_polar": false, "nearest_neighbours_Å": {"Np–F": 2.11, "Tl–F": 2.71}, "neighbours": {"Tl": "6 F (2 at 2.71 and 4 at 2.86 Å) [TlF₆ octahedron, angles 75 to 105°]", "Np": "6 F (2 at 2.11, 2 at 2.15 and 2 at 2.27 Å) [NpF₆ octahedron]", "F1": "2 Np at 2.27 Å (180° apart)", "F2": "1 Np at 2.15 Å and 2 Tl at 2.86 Å", "F3": "1 Np at 2.11 Å and 1 Tl at 2.71 Å"}, "lowest_mixture_of_other_formulas": [{"formula": "Tl2NpF6", "space_group": "Cmcm", "share_of_atoms": 0.514, "formation_energy_eV_per_atom": -3.109, "structure_is_from": "the Materials Project"}, {"formula": "TlNp3F13", "space_group": "Pmc2_1", "share_of_atoms": 0.486, "formation_energy_eV_per_atom": -3.785, "structure_is_by_analogy": true}], "energy_above_that_mixture_meV_per_atom": 82}, "structure": {"cell": {"a": 4.542, "b": 7.771, "c": 9.639}, "sites": [["Tl", "2a", 0, 0, 0], ["Np", "2c", 0.5, 0.5, 0], ["F", "2d", 0.5, 0, 0.5], ["F", "4h", 0, 0.2762, 0.5], ["F", "4i", 0, 0, 0.2807]], "relaxed_in": "r²SCAN", "before_relaxation": {"source": "a calculated one from the Alexandria database", "space_group": "Immm", "cell": {"a": 4.559, "b": 7.894, "c": 9.706}, "sites": [["Tl", "2a", 0, 0, 0], ["Np", "2c", 0.5, 0.5, 0], ["F", "2d", 0.5, 0, 0.5], ["F", "4h", 0, 0.2721, 0.5], ["F", "4i", 0, 0, 0.2825]]}}, "notes_on_the_results": {"notes": ["Through its 6 F, Tl shares edges with 2 Tl, and corners with 6 Np. Through its 6 F, Np shares corners with 6 Tl and 2 Np (Np–F–Np 180°).", "The crystal lies 102 meV per atom above another structure of this formula, one built by analogy with a form of TlThF₅, in space group P2_1/c. That structure has a formation energy of −3.457 eV per atom and 15.7 Å³ per atom, and is listed with 28 atoms in its primitive cell. On its own mesh of k-points, that structure's gap is 1.4 eV in r²SCAN (a full calculation may find another magnetic order, and a gap that differs by about 1 eV).", "The relaxed crystal is itself among the listed phases, one from Alexandria.", "Its orders lie further apart than couplings of spins could put them, mostly by their fillings of the 5f orbitals, so the order is in doubt."]}, "run_times": {"relaxation_and_ground_state": ["The learned potential PET-OMat, first guess at the structure, which DFT may not use (7 atoms): 8 s on 4 vCPUs (Intel Xeon).", "r²SCAN single point, 8 runs: from 8 s (7 atoms, 45 k-points, light settings) to 71 s (14 atoms, 32 k-points, spin-polarised, light settings) on 4 vCPUs, summing to 3.0 min.", "r²SCAN relaxation (7 atoms, 72 k-points, spin-polarised, 8 steps): 88 s on 4 vCPUs (Intel Xeon).", "r²SCAN relaxation, 3 runs (spin-polarised): from 25 s (7 atoms, 256 k-points, 2 steps) to 51 s (14 atoms, 120 k-points, 2 steps) on 16 vCPUs (AMD EPYC), summing to 2.1 min.", "r²SCAN single point with band energies, 2 runs (14 atoms, 120 k-points, spin-polarised): 44 s (bands at 74 k-points) and 77 s (bands at 29 k-points) on 16 vCPUs.", "r²SCAN single point with band energies (14 atoms, 25 k-points, bands at 12 k-points, spin-polarised): 45 s on 4 vCPUs (AMD EPYC).", "r²SCAN+SOC single point with band energies, 2 runs (14 atoms, 25 k-points): 80 s (bands at 12 k-points) and 6.1 min (with a search for the band edges over many further k-points) on 16 vCPUs (AMD EPYC).", "Together these used 3.4 vCPU-hours."]}}